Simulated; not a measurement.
{"formula": "Lu5Si3", "space_group": "P6_3/mcm", "property": "relaxed structure and ground state", "method": {"name": "HSEsol", "program": "dft", "in_general": "The crystal is relaxed with density functional theory in a plane-wave PAW code, using HSEsol, a hybrid of PBEsol with a quarter of exact exchange at short range, with spin. DFT starts from a learned potential's guess (PET-MAD or PET-OMat) where that lies near the starting structure, and from the starting structure too where the guess goes far. A few collinear magnetic orders are tried wherever a moment survives, and the relaxation keeps the starting symmetry unless such an order lowers it. All this is at 0 K, for perfectly ordered crystals, without zero-point energy, spin–orbit coupling, a Hubbard U or long-range dispersion forces. Here r²SCAN relaxes each crystal first and searches its magnetic orders. HSEsol then relaxes it again on a coarser k-mesh, and its energy is corrected to the usual mesh by the change that r²SCAN shows between the two. In HSE06, where we tested it, that leaves an error of about 2 meV per atom in an insulator, and up to 20 in a metal. Where both functionals give a crystal no moments and a gap of over 0.15 eV, and r²SCAN shows that the coarser mesh displaces its structure, that is corrected in the same way.", "caveats": ["HSEsol keeps HSE06's screening length, which HSE06's authors chose partly by its agreement with 13 solids' measured band gaps."]}, "notes": ["HSEsol began from r²SCAN's result, and ran on a coarser k-mesh. Its energy is corrected to the usual mesh by the change that r²SCAN shows between the two, which in a metal leaves it uncertain by 5 to 20 meV per atom."], "values": {"volume_Å3_per_atom": 22.04, "density_g_per_cm3": 9.03, "formation_energy_eV_per_atom": -0.794, "band_gap_eV": 0.0, "magnetic_order": "none"}, "structure": {"cell": {"a": 8.166, "c": 6.105}, "sites": [["Lu", "4d", "1/3", "2/3", 0], ["Lu", "6g", 0.2415, 0, 0.25], ["Si", "6g", 0.6053, 0, 0.25]], "relaxed_in": "HSEsol", "starting_structure": "a measured one from the Crystallography Open Database", "before_relaxation": {"space_group": "P6_3/mcm", "cell": {"a": 8.2, "c": 6.142}, "sites": [["Lu", "4d", "1/3", "2/3", 0], ["Lu", "6g", 0.2412, 0, 0.25], ["Si", "6g", 0.6045, 0, 0.25]]}}, "measured": ["Measured at an unlisted temperature: a = 8.200 Å and c = 6.142 Å (Zeitschrift für Naturforschung B 59, 969, 2004; COD 7222809). The relaxed volume is 1.4% smaller. In the measured cell, the relaxed fractional coordinates put every atom within 0.01 Å of its measured place."], "notes_on_the_results": {"notes": ["Relaxed Lu₅Si₃: space group P6_3/mcm, 16 atoms in the primitive cell, 22.04 Å³ per atom, 9.03 g/cm³", "Neighbours: Lu1 has 6 Si at 2.94 Å and 8 Lu (2 at 3.05 and 6 at 3.51 Å). Lu2 has 5 Si (2 at 2.81, 1 at 2.97 and 2 at 3.30 Å) and 10 Lu (2 at 3.42, 4 at 3.51 and 4 at 3.63 Å). Si has 9 Lu at 2.81 to 3.30 Å. The shortest Si–Si distance is 3.50 Å.", "Formation energy: −0.794 eV per atom, from hcp Lu (space group P6_3/mmc, ferromagnetic in the lowest state that our search found in HSEsol, unlike the real metal) and Si (space group Fd-3m).", "Magnetism: no moments. No lower state with moments came from a search in r²SCAN.", "r²SCAN had relaxed the crystal to 22.24 Å³ per atom.", "Band gap (HSEsol): none, so it is a metal."]}, "run_times": {"this_calculation": ["The learned potential PET-MAD, first guess at the structure, which DFT may not use (16 atoms): 11 s on 4 vCPUs (AMD EPYC).", "r²SCAN single point, 10 runs (16 atoms): from 13 s (36 k-points) to 56 s (150 k-points, spin-polarised, light settings) on 4 vCPUs (Intel Xeon), summing to 6.1 min.", "r²SCAN single point, 4 runs (spin-polarised, light settings): from 19 s (16 atoms, 150 k-points) to 65 s (32 atoms, 108 k-points) on 16 vCPUs, summing to 2.4 min.", "r²SCAN relaxation (16 atoms, 150 k-points, 5 steps): 10 s on 16 vCPUs (AMD EPYC).", "HSEsol relaxation (16 atoms, 36 k-points, 4 steps): 5.5 min on 16 vCPUs (AMD EPYC).", "Together these used 2.6 vCPU-hours."]}}